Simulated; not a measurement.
{"subject": "Diffusion of one Ru adatom on W(110) with Ga in a quarter of its top layer", "series": ["Adatoms on W(110) with Ga in a quarter of its top layer, in which the adatom changes", "Ru adatoms on W(110), with a solute in a quarter of its top layer, in which the solute changes"], "substrate": "The cell has Ga₄W₆₀ and one adatom, in 10.95 × 10.95 Å at 109°, and is 22.2 Å high. It was cut from the bcc crystal (a = 3.162 Å in r²SCAN+rVV10), with close-packed rows along x, and its lowest 32 atoms are held. The added element's arrangement is a chosen model, p(2×2), and wasn't compared with others, such as mixed, clustered or misfitted ones. The clean slab was relaxed in each semilocal method, also from one random shake, which found nothing lower by over 0.02 eV. No other reconstruction was tried, whatever the real face does.", "method": {"r²SCAN+rVV10": "Plane-wave PAW in the DFT code, with a cutoff of 450 eV (the middle of a smooth one), 3 × 3 k-points centred on Γ, Gaussian smearing of 0.15 eV extrapolated to zero, and a dipole correction. Spin is collinear, with a free moment. Each site and saddle is converged to 0.03 eV/Å on DFT's own forces, and each saddle's DFT curvature along its path is negative or nearly zero, unless a doubt says otherwise. Forces had an SCF tolerance of 1e-6 eV an atom, which is looser than the default. Each energy had the default, and the program's search for lower electronic states.", "PBEsol": "Converged in the same way at its own lattice constant (-0.2%), with a cutoff of 420 eV. Its points began at r²SCAN+rVV10's, and it had no search of its own for other sites or paths.", "RPBE": "Converged in the same way at its own lattice constant (+1.1%), with a cutoff of 420 eV. Its points began at r²SCAN+rVV10's, and it had no search of its own for other sites or paths.", "search": "The learned potential PET-MAD-S v1.6.0 and then PET-OMat-S v1.0.0, corrected to this case's 39 r²SCAN+rVV10 points, proposed the structures. From 14 unlike places it found 2 sites and traced 4 paths between sites, and 5 exchanges with one surface atom, of which DFT followed the lowest if it came within about 0.6 eV of the hops. Every energy here is DFT's, but which sites a saddle joins, and the stability of each point in other directions, rest on that corrected potential.", "left_out": "The energies have no zero-point or thermal part, and no spin–orbit coupling. The cell is neutral, and the surface has no defects but those named."}, "known_errors": ["No measurement on a strained, capped, alloyed or partly covered metal was compared. Against 87 measured barriers on flat faces, mostly of metals, r²SCAN+rVV10's median error is 26% (0.08 eV), more often too high than too low, which misses our mark of 20%. Between cases that share an adatom or a substrate and differ by over 0.1 eV, it has the right order in 169 of 186 pairs, with a mean error of 47% of the mean difference. The measurements have errors too, and those of different laboratories sometimes differ severalfold. On the 67 that all three have, the median errors are 25% in r²SCAN+rVV10, 26% in PBEsol and 19% in RPBE.", "Against 26 measured adsorption energies of metal atoms, nearly all on metals, r²SCAN+rVV10's median error is 26% (0.53 eV; always guessing the measured median gives 15%), and it binds too strongly in 21. That misses our mark of 10%.", "A harder search from other starts, begun on another potential, was made for 24 random cases of this sort. It changed none of 31 barriers by over 0.03 eV, and 2 more had a value in only one of the searches. Rearranged structures are only met by chance, and it met one over 0.1 eV below the usual search's lowest in 1 of those cases. In one its lowest site was 1.6 eV (20%) higher.", "In 15 random cases on flat metals, two more layers with a finer k-mesh and more vacuum changed barriers by a mean of 0.01 eV (2% of their mean size) and at most 0.03 eV, and adsorption energies by a mean of 0.04 eV (1% or less of their mean size) and at most 0.14 eV. In 1 case the larger cell gave no barrier. In one more the two cells' lowest sites were unlike structures, 2.8 eV apart.", "In 11 random cases on flat metals, a wider cell changed barriers by a mean of 0.01 eV (3% of their mean size) and at most 0.07 eV, and adsorption energies by a mean of 0.04 eV (1% of their mean size) and at most 0.11 eV. In one more the two cells' lowest sites were unlike structures, 1.1 eV apart."], "meanings": "An adsorption energy is from the clean slab and the free atom, and is negative where the atom binds. A barrier for hopping is the highest saddle on the lowest route that was found from the adatom's lowest site to a copy of it, less that site's energy. A structure counts as rearranged, and not as a site, if an atom of the slab has left its place, or if the adatom lies over 2 Å below where it would touch the slab from above (by covalent radii). In an exchange the adatom takes a surface atom's place, and that atom becomes the adatom. Its barrier also counts from the lowest site.", "energies_eV": {"barrier for hopping, in the easiest direction": {"r²SCAN+rVV10": 1.193, "PBEsol": 1.216, "RPBE": 1.173}, "barrier for exchange with a surface atom": {"r²SCAN+rVV10": 0.946, "PBEsol": 0.85, "RPBE": 0.901}, "adsorption energy": {"r²SCAN+rVV10": -6.067, "PBEsol": -7.062, "RPBE": -5.642}}, "agreement_between_methods": ["The barrier for hopping spans 0.043 eV among these 3 methods, or 4% of their mean size.", "The adsorption energy spans 1.420 eV among these 3 methods, or 23% of their mean size.", "Of the easiest hop and exchange, exchange is lower in r²SCAN+rVV10, PBEsol and RPBE.", "They agree on the sign of each energy that more than one of them gives."], "rates_per_second": {"about": "At 25, 100, 250 and 400 °C, for crossing one copy of that saddle from the site that its barrier counts from, by transition-state theory with no tunnelling or recrossing. Every method takes r²SCAN+rVV10's prefactors, which treat the adatom alone, on a held slab, as a quantum harmonic oscillator. The prefactors haven't been checked against measurements, and an error of 0.1 eV in a barrier changes a rate 49-fold at 25 °C and 5.6-fold at 400 °C.", "hopping, in the easiest direction": {"prefactor": "1.6e12, 1.6e12, 1.6e12, 1.6e12 (from vibrations of 1.9, 3.9 and 6.9 THz at the site, and 4.9 and 6.4 THz across the saddle)", "r²SCAN+rVV10": "1.1e-8, 1.2e-4, 5.0e0, 1.8e3", "PBEsol": "4.4e-9, 5.9e-5, 3.0e0, 1.2e3", "RPBE": "2.3e-8, 2.3e-4, 7.9e0, 2.6e3", "fastest_over_slowest": "5.3, 3.8, 2.6, 2.1"}, "exchange with a surface atom": {"prefactor": "1.6e12, 1.6e12, 1.6e12, 1.6e12 (assumed to be that for hopping in the easiest direction, so these rates may be tenfold off or more)", "r²SCAN+rVV10": "1.6e-4, 2.6e-1, 1.2e3, 1.3e5", "PBEsol": "6.7e-3, 5.2e0, 1.0e4, 6.8e5", "RPBE": "9.2e-4, 1.1e0, 3.3e3, 2.8e5", "fastest_over_slowest": "42, 20, 8.4, 5.2"}}, "routes_in_r²SCAN+rVV10": {"barrier for hopping, in the easiest direction": "Routes of this height span the whole plane. On the corrected potential one of them has 2 moves, of 2.7 and 2.8 Å, and advances by (5.5, 0.0) Å.", "barrier for exchange with a surface atom": "On the corrected potential the Ga atom that is pushed out ends 3.0 Å from where the adatom was."}, "sites_and_saddles_in_r²SCAN+rVV10": {"lowest site": {"place": "a long bridge (the lattice's own site)", "nearest_neighbours_A": "2 W at 2.40, 1 Ga at 2.71, 1 W at 2.76", "height_over_the_clean_slab's_outermost_atom_A": 1.44, "most_displaced_atom_of_the_slab": "W, by 0.09 Å", "adatom's_Bader_charge_e": -0.63, "adatom's_Hirshfeld_moment_muB": 0.0, "change_in_the_work_function_eV": -0.35, "atoms_around_the_adatom_A": "Ru 0.00 0.00 0.00; W -0.91 -1.39 -1.72; W 1.01 1.32 -1.72; Ga 1.91 -1.35 -1.36; W -1.76 1.25 -1.72; W 0.10 -0.07 -3.88; Ga 0.10 3.89 -1.46; Ga -3.63 -1.39 -1.46"}, "saddle of the hop": {"energy_over_the_lowest_site_eV": 1.193, "place": "a short bridge", "nearest_neighbours_A": "1 W at 2.25", "height_over_the_clean_slab's_outermost_atom_A": 1.47, "most_displaced_atom_of_the_slab": "Ga, by 0.39 Å", "adatom's_Bader_charge_e": -0.46, "adatom's_Hirshfeld_moment_muB": 0.77, "cell's_moment_muB": 1.01, "change_in_the_work_function_eV": -0.28, "adatom's_rough_share_of_the_motion_along_the_path": 0.92, "atoms_around_the_adatom_A": "Ru 0.00 0.00 0.00; W 1.42 -0.04 -1.74; Ga -1.72 -0.11 -1.62; W 0.48 2.51 -1.76; W -0.45 -2.58 -1.73; W -2.26 2.55 -1.77; W 2.30 -2.65 -1.79; W -0.43 1.22 -3.90; W 0.42 -1.34 -3.92"}, "saddle of the exchange": {"energy_over_the_lowest_site_eV": 0.946, "nearest_neighbours_A": "1 Ga at 2.39, 1 W at 2.46, 2 W at 2.48", "height_over_the_clean_slab's_outermost_atom_A": 0.76, "most_displaced_atom_of_the_slab": "Ga, by 1.51 Å, with its neighbours 1 Ru at 2.39, 1 W at 2.53, 2 W at 2.64 Å", "adatom's_Bader_charge_e": -0.72, "adatom's_Hirshfeld_moment_muB": 0.0, "change_in_the_work_function_eV": -0.02, "adatom's_rough_share_of_the_motion_along_the_path": 0.39, "atoms_around_the_adatom_A": "Ru 0.00 0.00 0.00; Ga 1.38 1.94 0.19; W -1.29 -1.82 -1.05; W 1.57 -1.58 -1.09; W -2.01 0.95 -1.09; W -0.20 -0.29 -3.10; W 3.51 1.00 -1.06; W -0.22 3.64 -1.06; W -1.08 2.27 -3.21; W 2.50 -0.26 -3.21"}, "end of the exchange": {"nearest_neighbours_A": "1 Ga at 2.40, 1 W at 2.57, 2 W at 2.65, 1 W at 2.66, 2 W at 2.87, 2 W at 3.02, 1 W at 3.07", "height_over_the_clean_slab's_outermost_atom_A": -0.41, "most_displaced_atom_of_the_slab": "Ga, by 2.01 Å, with its neighbours 1 Ru at 2.40, 1 W at 2.58, 2 W at 2.86 Å", "place": "in the place of the atom that it pushed out", "adatom's_Bader_charge_e": -0.83, "adatom's_Hirshfeld_moment_muB": 0.0, "change_in_the_work_function_eV": -0.11, "atoms_around_the_adatom_A": "Ru 0.00 0.00 0.00; Ga 0.85 1.21 1.89; W -0.86 -1.22 -2.09; W 0.99 -2.46 0.10; W -2.65 0.11 0.10; W 0.99 1.40 -2.03; W 2.86 0.14 0.15; W -0.82 2.75 0.15; W 1.87 -1.18 -2.05; W -1.74 1.37 -2.05; W -1.77 -2.50 0.05; W 1.93 2.73 0.10"}, "other site 1": {"energy_over_the_lowest_site_eV": 0.266, "place": "a long bridge (the lattice's own site)", "nearest_neighbours_A": "1 W at 2.38, 1 Ga at 2.45, 2 W at 2.60", "height_over_the_clean_slab's_outermost_atom_A": 1.3, "most_displaced_atom_of_the_slab": "Ga, by 0.45 Å", "adatom's_Bader_charge_e": -0.65, "adatom's_Hirshfeld_moment_muB": 0.0, "change_in_the_work_function_eV": -0.26, "atoms_around_the_adatom_A": "Ru 0.00 0.00 0.00; W -1.02 -1.44 -1.60; Ga 1.19 1.68 -1.32; W 1.75 -1.14 -1.55; W -1.66 1.27 -1.55; W 0.00 0.00 -3.75"}}, "clean_surface": {"work_function_eV": {"r²SCAN+rVV10": 4.78, "PBEsol": 4.77, "RPBE": 4.51}, "top_layer's_d_band_centre_from_the_Fermi_level_eV": {"r²SCAN+rVV10": {"W": 0.07}}}, "free_atom": {"moment_muB": {"r²SCAN+rVV10": 4.0, "PBEsol": 4.0, "RPBE": 4.0}}, "run_times": ["r²SCAN+rVV10 relaxation of a bulk metal in the DFT code (1 atoms): 9 s on 8 vCPUs (AMD EPYC).", "r²SCAN+rVV10 relaxation of a clean slab (64 atoms): 379 s on 16 vCPUs (AMD EPYC).", "search for sites and paths on the learned potential PET-MAD-S v1.6.0 (65 atoms): 910 s on 8 vCPUs (Intel Xeon).", "r²SCAN+rVV10 single points that steer the search in the DFT code, 13 runs (65 atoms): 167 to 677 s each on 16 vCPUs (AMD EPYC, AMD EPYC 9755, Intel Xeon).", "search for sites and paths on the learned potential PET-OMat-S v1.0.0, corrected to the DFT points so far (65 atoms): 383 s on 16 vCPUs (AMD EPYC).", "search for sites and paths on the learned potential PET-OMat-S v1.0.0, corrected to the DFT points so far, 3 runs (65 atoms): 196 to 309 s each on 8 vCPUs (AMD EPYC, Intel Xeon).", "r²SCAN+rVV10 points that settle a minimum, and its search for lower states, in the DFT code, 3 runs (65 atoms): 1,074 to 1,643 s each on 16 vCPUs (AMD EPYC 9755, Intel Xeon).", "r²SCAN+rVV10 points that settle a saddle, and its search for lower states, in the DFT code, 2 runs (65 atoms): 594 to 1,293 s each on 16 vCPUs (AMD EPYC, Intel Xeon).", "r²SCAN+rVV10 single point of a clean slab, with the search for lower states, in the DFT code (64 atoms): 492 s on 16 vCPUs (AMD EPYC).", "r²SCAN+rVV10 states of a free atom in the DFT code (1 atoms): 40 s on 8 vCPUs (AMD EPYC).", "r²SCAN+rVV10 single points for the adatom's vibrations in the DFT code, 2 runs (65 atoms): 367 to 1,636 s each on 16 vCPUs (Intel Xeon, Intel Xeon 6975P-C).", "PBEsol relaxation of a bulk metal in the DFT code (1 atoms): 8 s on 8 vCPUs (AMD EPYC).", "PBEsol relaxation of a clean slab, 2 runs (64 atoms): 30 to 539 s each on 16 vCPUs (Intel Xeon, Intel Xeon 6975P-C).", "PBEsol single point of a clean slab, with the search for lower states, in the DFT code (64 atoms): 235 s on 16 vCPUs (Intel Xeon).", "PBEsol states of a free atom in the DFT code (1 atoms): 14 s on 8 vCPUs (AMD EPYC).", "PBEsol points that settle a minimum, and its search for lower states, in the DFT code, 2 runs (65 atoms): 251 to 960 s each on 16 vCPUs (Intel Xeon).", "PBEsol points that settle a saddle, and its search for lower states, in the DFT code, 2 runs (65 atoms): 369 to 782 s each on 16 vCPUs (AMD EPYC, Intel Xeon).", "RPBE relaxation of a bulk metal in the DFT code (1 atoms): 7 s on 8 vCPUs (AMD EPYC).", "RPBE relaxation of a clean slab, 2 runs (64 atoms): 34 to 394 s each on 16 vCPUs (Intel Xeon).", "RPBE single point of a clean slab, with the search for lower states, in the DFT code (64 atoms): 194 s on 16 vCPUs (AMD EPYC).", "RPBE states of a free atom in the DFT code (1 atoms): 16 s on 8 vCPUs (AMD EPYC).", "RPBE points that settle a minimum, and its search for lower states, in the DFT code, 2 runs (65 atoms): 436 to 814 s each on 16 vCPUs (Intel Xeon, Intel Xeon 6975P-C).", "RPBE points that settle a saddle, and its search for lower states, in the DFT code, 2 runs (65 atoms): 449 to 456 s each on 16 vCPUs (AMD EPYC, Intel Xeon)."]}